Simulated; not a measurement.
{"formula": "BaAu2GeSe3S", "space_group": "P1", "property": "band gap", "method": {"name": "HSE06, without phonons or spin–orbit coupling, but for the values that name the coupling", "program": "dft", "known_error": "In our tests on 150 semiconductors to which it gave 1 to 4 eV, HSE06 missed the measured gap by 0.3 eV on average, and was up to about 1 eV too narrow in ionic ones."}, "notes": ["The change that spin–orbit coupling makes to the gap is from HSE06 made self-consistent with it.", "Coordinates of k are in the reciprocal axes of the conventional cell."], "values": {"band_gap_eV": 1.25, "gap_type": "direct", "valence_top_at": "zone-boundary point k = (0, 0.5, −0.5)", "conduction_bottom_at": "zone-boundary point k = (0, 0.5, −0.5)", "least_direct_gap_eV": 1.25, "band_gap_with_spin_orbit_eV": 1.22, "least_direct_gap_with_spin_orbit_eV": 1.22}, "structure": {"cell": {"a": 6.605, "b": 6.539, "c": 6.601, "alpha": 77.55, "beta": 59.74, "gamma": 60.65}, "sites": [["Ba", "1a", 0, 0, 0], ["Au", "1a", 0.4775, 0.3375, 0.6877], ["Au", "1a", 0.5014, 0.6854, 0.3264], ["Ge", "1a", -0.0007, 0.5015, 0.5115], ["Se", "1a", 0.3769, 0.4917, 0.1614], ["Se", "1a", 0.6251, 0.849, 0.5204], ["Se", "1a", 0.9589, 0.1625, 0.5011], ["S", "1a", 0.0226, 0.508, 0.8376]], "relaxed_in": "r²SCAN+rVV10", "starting_structure": "a calculated one from the Open Quantum Materials Database"}, "ground_state": {"method": "r²SCAN+rVV10", "program": "dft", "energy_above_hull_meV_per_atom": 25, "band_gap_eV": 0.8, "band_gap_with_spin_orbit_eV": 0.77, "magnetic_order": "none"}, "run_times": {"this_property": ["HSE06 single point with band energies, 2 runs (8 atoms): 19 s (3×3×3 k-mesh, bands at 1 k-point) and 41 s (4×4×4 k-mesh, bands at 2 k-points) on 16 vCPUs (AMD EPYC).", "HSE06+SOC single point with band energies (8 atoms, 3×3×3 k-mesh, bands at 1 k-point): 2.6 min on 16 vCPUs (AMD EPYC).", "Together these used 57 vCPU-minutes."]}}